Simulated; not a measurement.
{"formula": "La2Ti3O9", "space_group": "P-1", "property": "Seebeck coefficient against doping and temperature", "of": {"carriers": "electrons"}, "method": {"name": "Boltzmann equation at a constant relaxation time, on HSE06's bands with spin–orbit coupling, as our own script fitted them to its levels and r²SCAN's", "program": "The DFT code and BoltzTraP2 26.3.1", "known_error": "In our only tests with gaps over 1 eV in r²SCAN, on three oxides and TiCoSb, whose gaps reach 2.2 eV, it fell short of all 14 measured coefficients, typically by a third."}, "notes": ["BoltzTraP2 interpolated the bands from 188 k-points that symmetry leaves distinct, and misses further points near the edges by about 1 meV.", "Each mass is that of one parabolic band with as many electrons and the same conductivity or Seebeck coefficient.", "While one sign of carrier conducts, the coefficient depends on how the relaxation time changes with energy, and not on its length. The second set of values has scattering in proportion to the density of states, which in doped crystals missed measurements by more, nearly always falling short, and sometimes had the wrong sign.", "The highest power factor is sought among the dopings of 10¹⁷ to 10²¹ per cm³ that give the coefficient the carriers' own sign, and leave the Fermi level within 0.5 eV of the gap.", "Doping only moves the Fermi level in the static crystal's bands, which is crude at 10²¹ per cm³. Phonon drag and polarons are left out, and whether the crystal can be so doped or so heated isn't calculated.", "The remaining notes are on the crystal's structure and ground state.", "In a wide-gap oxide of Ti, V, Nb, Ta, Mo or W, the gap in r²SCAN is typically 0 to 15% below the measured edge of absorption, by our tests."], "caution": "Some of these results are doubtful; see the notes after them.", "values": {"net_doping_per_cm3": [1e+18, 1e+19, 1e+20, 1e+21], "seebeck_coefficient_microvolt_per_K": {"300 K": [-667, -468, -270, -70], "600 K": [-710, -511, -312, -105], "900 K": [-731, -532, -333, -127]}, "seebeck_coefficient_with_scattering_by_density_of_states_microvolt_per_K": {"300 K": [-664, -467, -277, -102], "600 K": [-736, -538, -340, -133], "900 K": [-752, -554, -354, -142]}, "seebeck_coefficient_by_axis_microvolt_per_K": {"best conducting": {"300 K": [-672, -474, -276, -72], "600 K": [-713, -514, -315, -106], "900 K": [-733, -534, -335, -128]}, "second": {"300 K": [-603, -405, -205, 2], "600 K": [-643, -445, -244, -36], "900 K": [-668, -469, -269, -65]}, "third": {"300 K": [-594, -395, -195, 23], "600 K": [-632, -434, -233, -14], "900 K": [-663, -465, -265, -71]}}, "conductivity_over_relaxation_time_1e18_per_ohm_m_s": {"300 K": [0.011, 0.11, 1.1, 10], "600 K": [0.01, 0.1, 1.0, 9.7], "900 K": [0.0098, 0.098, 0.98, 9.1]}, "conductivity_over_relaxation_time_by_axis_1e18_per_ohm_m_s": {"best conducting": {"300 K": [0.032, 0.32, 3.1, 30], "600 K": [0.03, 0.3, 3.0, 29], "900 K": [0.029, 0.29, 2.8, 27]}, "second": {"300 K": [0.0021, 0.02, 0.19, 0.69], "600 K": [0.0011, 0.011, 0.1, 0.55], "900 K": [0.00077, 0.0076, 0.073, 0.45]}, "third": {"300 K": [0.00058, 0.0058, 0.052, 0.16], "600 K": [0.00029, 0.0029, 0.027, 0.12], "900 K": [0.00019, 0.0019, 0.018, 0.1]}}, "fermi_level_above_the_conduction_band_bottom_eV": {"300 K": [-0.14, -0.08, -0.02, 0.08], "600 K": [-0.33, -0.21, -0.08, 0.08], "900 K": [-0.52, -0.34, -0.16, 0.07]}, "conductivity_mass_in_electron_masses": {"300 K": [2.5, 2.5, 2.5, 2.7], "600 K": [2.7, 2.7, 2.7, 2.9], "900 K": [2.9, 2.9, 2.9, 3.1]}, "seebeck_mass_in_electron_masses": {"300 K": [3.8, 3.8, 3.7, 2.4], "600 K": [2.7, 2.7, 2.6, 1.9], "900 K": [2.1, 2.1, 2.0, 1.6]}, "highest_power_factor_over_relaxation_time_1e10_W_per_m_K2_s": {"300 K": 10, "600 K": 15, "900 K": 17}, "doping_at_that_power_factor_per_cm3": {"300 K": 3e+20, "600 K": 4e+20, "900 K": 5e+20}, "seebeck_coefficient_at_that_power_factor_microvolt_per_K": {"300 K": -178, "600 K": -186, "900 K": -187}, "gap_of_these_bands_eV": 4.23}, "structure": {"cell": {"a": 5.839, "b": 7.977, "c": 8.858, "alpha": 108.43, "beta": 107.52, "gamma": 90.92}, "sites": [["La", "2i", 0.1206, 0.1924, 0.2147], ["La", "2i", 0.1937, 0.8171, 0.4193], ["Ti", "2i", 0.2378, 0.5218, 0.0058], ["Ti", "2i", 0.343, 0.4946, 0.6566], ["Ti", "2i", 0.424, 0.078, 0.8505], ["O", "2i", 0.005, 0.6703, 0.0555], ["O", "2i", 0.1191, 0.0055, 0.6908], ["O", "2i", 0.1572, 0.5655, 0.7953], ["O", "2i", 0.1448, 0.3072, 0.4988], ["O", "2i", 0.286, 0.9958, 0.0018], ["O", "2i", 0.3457, 0.5408, 0.2395], ["O", "2i", 0.4222, 0.6771, 0.6017], ["O", "2i", 0.4217, 0.9757, 0.3115], ["O", "2i", 0.4449, 0.3241, 0.9324]], "relaxed_in": "r²SCAN", "starting_structure": "a calculated one from the Materials Project"}, "ground_state": {"method": "r²SCAN", "program": "dft", "energy_above_hull_meV_per_atom": 46, "magnetic_order": "none"}, "notes_on_the_results": {"notes": ["The bands are r²SCAN's, corrected by a fit to HSE06's own levels at 37 k-points. Near the edges the fit misses a point that is left out of it by about 4 meV, on average.", "The bands have a gap of 4.23 eV, against a gap of 3.07 eV in r²SCAN with spin–orbit coupling. HSE06 places f bands only roughly, so these results would be unreliable if the narrow f bands of La lay near a band edge, which this calculation doesn't tell.", "Within 0.3 eV of their bottom, the conduction bands have minima at the zone-boundary point k = (0, 0.5, −0.5) (one valley). Here k is in the reciprocal axes of the conventional cell. Valleys with a barrier of under 15 meV between them count as one.", "The values without an axis are for grains of all orientations side by side. In so low a symmetry the axes are the conductivity's principal ones, which are found anew at each doping and temperature. It can conduct under 5% as well along the second and along the third as it does at best, so the coefficient there is of little use.", "The remaining notes are on the crystal's structure and ground state.", "Another structure of this formula, one from the Materials Project in space group C2, lies 16 meV per atom below the crystal."]}, "run_times": {"this_property": ["r²SCAN+SOC single point with band energies, 7 runs (28 atoms, 36 k-points): from 27 s (bands at 7 k-points) to 66 s (bands at 58 k-points) on 16 vCPUs (AMD EPYC), summing to 5.5 min.", "Gaussian-process model of a hybrid's correction to the bands, 3 runs: 1 to 2 s each on 4 vCPUs (AMD EPYC), summing to 5 s.", "HSE06+SOC single point with band energies, 5 runs (28 atoms, 12 k-points, bands at 6 k-points, light settings): 73 s to 3.1 min each on 32 vCPUs, summing to 11 min.", "BoltzTraP2, band interpolation and Boltzmann transport (28 atoms, 23 bands, 188 irreducible k-points): 6 s on 4 vCPUs (AMD EPYC).", "BoltzTraP2, band interpolation and search for valleys (28 atoms, 23 bands, 188 irreducible k-points): 2 s on 4 vCPUs (AMD EPYC).", "Together these used 7.4 vCPU-hours."]}}